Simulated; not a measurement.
{"formula": "BaCd2O3", "space_group": "Pmmn", "property": "spin–orbit splittings at the band edges", "method": {"name": "r²SCAN with spin–orbit coupling", "program": "dft", "known_error": "In our tests on 11 semiconductors with no atom heavier than tellurium, r²SCAN's split-off energies were typically 5% under the measured ones (in Carrier and Wei, arXiv:cond-mat/0403409), while its gaps are usually too narrow, and its spin splittings have had only one test against measurement (Sakano et al., arXiv:1205.3005)."}, "notes": ["The bands, and so the gap, were made self-consistent with spin–orbit coupling, with no atom moved.", "The crystal has an inversion, which with time reversal keeps every level twofold, so no band's spins are split.", "Coordinates of k are in the reciprocal axes of the conventional cell.", "The remaining notes are on the crystal's structure and ground state.", "The gap of an oxide of Zn, Cd, In or tetravalent Sn in r²SCAN is often half the real one."], "values": {"r²SCAN_gap_without_the_coupling_eV": 0.94, "r²SCAN_gap_with_the_coupling_eV": 0.94, "valence_top_at": "near k = (0.47, 0, 0.5)", "conduction_bottom_at": "Γ", "valence_spin_splitting_meV": 0, "valence_spin_splitting_coefficient_α_eV_Å": 0, "conduction_spin_splitting_meV": 0, "conduction_spin_splitting_coefficient_α_eV_Å": 0}, "structure": {"origin_choice": 2, "cell": {"a": 4.633, "b": 11.505, "c": 3.613}, "sites": [["Ba", "2a", 0.25, 0.25, 0.2374], ["Cd", "4e", 0.25, 0.5632, 0.2576], ["O", "2b", 0.25, 0.75, 0.3735], ["O", "4e", 0.25, 0.0589, 0.762]], "relaxed_in": "r²SCAN", "starting_structure": "a calculated one, made by putting other elements into a structure from the Materials Project or the Crystallography Open Database and relaxing it with the learned potential PET-OMat"}, "ground_state": {"method": "r²SCAN", "program": "dft", "energy_above_hull_meV_per_atom": 18, "magnetic_order": "none"}, "notes_on_the_results": {"notes": ["Without the coupling, neither edge is a threefold level that lies clear of the other bands, so no split-off energy is given."]}, "run_times": {"this_property": ["r²SCAN+SOC single point with band energies (12 atoms, 80 k-points, with a search for the band edges over many further k-points): 18 s on 16 vCPUs (Intel Xeon)."]}}